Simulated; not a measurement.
{"formula": "C19H13BrO", "space_group": "P-1", "property": "refractive index and optical absorption", "method": {"name": "r²SCAN+rVV10 by independent particles, moved to HSE06's gap, without excitons, local fields, phonons or spin–orbit coupling", "program": "dft", "known_error": "In our tests on three crystals of molecules or rare-gas atoms the refractive index was 6 to 9% too high, partly because their relaxed cells are denser than the measured ones."}, "notes": ["Local fields, which are strong in a molecule or a molecular ion, would lower the index most along its bonds, and can halve the birefringence, though they hardly changed a carbonate's.", "The onsets rest on HSE06's gap, which is too narrow in such crystals, and leave out excitons, which lower a real edge and so take back much of that error, or reverse it. In our two tests, that gap lay 0.3 and 0.4 eV above the measured edge of absorption.", "Coordinates of k are in the reciprocal axes of the conventional cell.", "The remaining notes are on the crystal's structure and ground state.", "In a crystal of molecules, the gap in r²SCAN+rVV10 was typically 35 to 45% narrower than by G₀W₀ in our tests."], "structure": {"cell": {"a": 5.783, "b": 7.151, "c": 16.662, "alpha": 87.58, "beta": 85.24, "gamma": 89.51}, "sites": [["C", "2i", 0.024, 0.2259, 0.4923], ["C", "2i", 0.0431, 0.6836, 0.2853], ["C", "2i", 0.0595, 0.4162, 0.8688], ["C", "2i", 0.0801, 0.2853, 0.5728], ["C", "2i", 0.0865, 0.7364, 0.3631], ["C", "2i", 0.154, 0.6696, 0.1421], ["C", "2i", 0.1744, 0.2022, 0.3521], ["C", "2i", 0.1745, 0.4005, 0.7262], ["C", "2i", 0.2048, 0.717, 0.2177], ["C", "2i", 0.2175, 0.2017, 0.4301], ["C", "2i", 0.2201, 0.4506, 0.8045], ["C", "2i", 0.2716, 0.2053, 0.2062], ["C", "2i", 0.2968, 0.3656, 0.5851], ["C", "2i", 0.292, 0.9462, 0.7752], ["C", "2i", 0.34, 0.4256, 0.6594], ["C", "2i", 0.3407, 0.1677, 0.284], ["C", "2i", 0.3604, 0.9098, 0.8527], ["C", "2i", 0.4208, 0.1662, 0.1397], ["C", "2i", 0.4373, 0.908, 0.7075], ["H", "2i", -0.0031, 0.2312, 0.338], ["H", "2i", 0.0952, 0.4581, 0.9282], ["H", "2i", 0.1022, 0.2658, 0.1986], ["H", "2i", 0.1225, 0.0072, 0.7685], ["H", "2i", 0.2517, 0.7979, 0.3732], ["H", "2i", 0.2786, 0.6964, 0.0907], ["H", "2i", 0.2455, 0.94, 0.9053], ["H", "2i", 0.3689, 0.7822, 0.2266], ["H", "2i", 0.3845, 0.5156, 0.8129], ["H", "2i", 0.3917, 0.1822, 0.4488], ["H", "2i", 0.3796, 0.9385, 0.648], ["H", "2i", 0.4299, 0.3806, 0.5356], ["H", "2i", 0.5045, 0.4902, 0.6681], ["O", "2i", 0.178, 0.8041, 0.5214], ["Br", "2i", 0.3199, 0.2191, 0.0353]], "relaxed_in": "r²SCAN+rVV10", "starting_structure": "a measured one from the Crystallography Open Database"}, "values": {"refractive_index_at_long_wavelengths": 1.95, "electronic_permittivity": 3.82, "refractive_index_at_589_nm": 2.08, "refractive_index_at_589_nm_by_polarisation": {"nearly perpendicular to the ac plane": 1.66, "at 12° from a": 1.98, "at 16° from c": 2.52}, "birefringence_at_long_wavelengths": 0.669, "birefringence_at_589_nm": 0.868, "abbe_number": 7.8, "onset_of_direct_absorption_at_1_per_μm_eV": 3.04, "onset_above_band_gap_eV": 0.05, "onset_of_direct_absorption_at_10_per_μm_eV": 3.1, "direct_absorption_at_589_nm_per_μm": 0, "efficiency_of_an_ideal_solar_cell_0.5_μm_thick_by_direct_absorption_percent": 4.1}, "ground_state": {"method": "r²SCAN+rVV10", "program": "dft", "energy_above_hull_meV_per_atom": 197, "magnetic_order": "none"}, "notes_on_the_results": {"notes": ["Every transition is moved up by 0.66 eV, which makes the least direct gap 3.04 eV, as in HSE06. The band gap in HSE06 is 2.99 eV, and without phonons nothing is absorbed between the two.", "The transition across r²SCAN+rVV10's least direct gap, at a point near k = (0.4, 0.25, 0.17), is weak: its Kane energy 2|p|²/m is 0.15 eV, as a mean over polarisations. The first transition at that point whose mean Kane energy is 1 eV or more lies 1.03 eV higher. But absorption is strong just above that gap, so the transition across the least direct gap doesn't describe the edge.", "The polarisations' onsets lie close together: their spread, from where one reaches 1 per μm to where all do, is 0.07 eV.", "Up to 10 eV, the mean ε₂, smoothed by 0.1 eV, has 5 peaks, of which the lowest in energy and the most prominent are 3.6 at 3.5 eV, 5.1 at 4.1 eV, 4.3 at 5.1 eV and 1.5 at 8.8 eV.", "Sunlight (AM1.5G) offers 1.9 mA/cm² above the band gap of 2.99 eV, of which a film 500 nm thick on a mirror, with no reflection at its front, absorbs 1.7 by direct transitions. With only the radiative loss of a perfect absorber with that gap, a film's efficiency would be 4.1%."]}, "run_times": {"this_property": ["HSE06 single point with band energies (68 atoms, 16 k-points, bands at 6 k-points): 59 s on 32 vCPUs (Intel Xeon).", "r²SCAN+rVV10 single point with independent-particle optics (68 atoms, 30 k-points, 267 bands, k·p interpolation between the k-points): 36 s on 16 vCPUs (AMD EPYC).", "r²SCAN+rVV10 single point with independent-particle optics (68 atoms, 30 k-points, 1 k-point for the optics, 88 empty bands): 27 s on 16 vCPUs (AMD EPYC).", "Together these used 48 vCPU-minutes."]}}